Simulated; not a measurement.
{"subject": "Diffusion of one Cr adatom on Re(0001)", "series": ["Adatoms on Re(0001), in which the adatom changes", "Cr adatoms on metals' close-packed faces, in which the substrate's metal changes"], "substrate": "The cell has Re₆₄ and one adatom, in 11.01 × 11.01 Å at 60°, and is 22.2 Å high. It was cut from the hcp crystal (a = 2.752 Å in r²SCAN+rVV10, and r²SCAN+rVV10's c/a of 1.618), with close-packed rows along x, and its lowest 32 atoms are held. The clean slab was relaxed in each semilocal method, also from one random shake, which found nothing lower by over 0.02 eV. No other reconstruction was tried, whatever the real face does.", "method": {"r²SCAN+rVV10": "Plane-wave PAW in the DFT code, with a cutoff of 510 eV (the middle of a smooth one), 3 × 3 k-points centred on Γ, Gaussian smearing of 0.15 eV extrapolated to zero, and a dipole correction. Spin is collinear, with a free moment. Each site and saddle is converged to 0.03 eV/Å on DFT's own forces, and each saddle's DFT curvature along its path is negative or nearly zero, unless a doubt says otherwise. Forces had an SCF tolerance of 1e-6 eV an atom, which is looser than the default. Each energy had the default, and the program's search for lower electronic states.", "PBEsol": "Converged in the same way at its own lattice constant (-0.0%), with a cutoff of 420 eV. Its points began at r²SCAN+rVV10's, and it had no search of its own for other sites or paths.", "RPBE": "Converged in the same way at its own lattice constant (+1.2%), with a cutoff of 420 eV. Its points began at r²SCAN+rVV10's, and it had no search of its own for other sites or paths.", "search": "The learned potential PET-OMat-S v1.0.0, corrected to this case's 42 r²SCAN+rVV10 points, proposed the structures. From 6 unlike places it found 2 sites and traced 2 paths between sites, and 4 exchanges with one surface atom, of which DFT followed the lowest if it came within about 0.6 eV of the hops. Every energy here is DFT's, but which sites a saddle joins, and the stability of each point in other directions, rest on that corrected potential. An exchange that DFT didn't follow can still end far below the adatom's lowest site.", "left_out": "The energies have no zero-point or thermal part, and no spin–orbit coupling. The cell is neutral, and the surface has no defects but those named."}, "known_errors": ["Against 87 measured barriers on flat faces, mostly of metals, r²SCAN+rVV10's median error is 26% (0.08 eV), more often too high than too low, which misses our mark of 20%. Between cases that share an adatom or a substrate and differ by over 0.1 eV, it has the right order in 169 of 186 pairs, with a mean error of 47% of the mean difference. The measurements have errors too, and those of different laboratories sometimes differ severalfold. On the 67 that all three have, the median errors are 25% in r²SCAN+rVV10, 26% in PBEsol and 19% in RPBE.", "Against 26 measured adsorption energies of metal atoms, nearly all on metals, r²SCAN+rVV10's median error is 26% (0.53 eV; always guessing the measured median gives 15%), and it binds too strongly in 21. That misses our mark of 10%.", "A harder search from other starts, begun on another potential, was made for 24 random cases of this sort. It changed none of 31 barriers by over 0.03 eV, and 2 more had a value in only one of the searches. Rearranged structures are only met by chance, and it met one over 0.1 eV below the usual search's lowest in 1 of those cases. In one its lowest site was 1.6 eV (20%) higher.", "In 15 random cases on flat metals, two more layers with a finer k-mesh and more vacuum changed barriers by a mean of 0.01 eV (2% of their mean size) and at most 0.03 eV, and adsorption energies by a mean of 0.04 eV (1% or less of their mean size) and at most 0.14 eV. In 1 case the larger cell gave no barrier. In one more the two cells' lowest sites were unlike structures, 2.8 eV apart.", "In 11 random cases on flat metals, a wider cell changed barriers by a mean of 0.01 eV (3% of their mean size) and at most 0.07 eV, and adsorption energies by a mean of 0.04 eV (1% of their mean size) and at most 0.11 eV. In one more the two cells' lowest sites were unlike structures, 1.1 eV apart."], "meanings": "An adsorption energy is from the clean slab and the free atom, and is negative where the atom binds. A barrier for hopping is the highest saddle on the lowest route that was found from the adatom's lowest site to a copy of it, less that site's energy. A structure counts as rearranged, and not as a site, if an atom of the slab has left its place, or if the adatom lies over 2 Å below where it would touch the slab from above (by covalent radii).", "energies_eV": {"barrier for hopping, in the easiest direction": {"r²SCAN+rVV10": 0.094, "PBEsol": 0.159, "RPBE": 0.107}, "adsorption energy": {"r²SCAN+rVV10": -3.031, "PBEsol": -3.399, "RPBE": -2.619}}, "agreement_between_methods": ["The barrier for hopping spans 0.065 eV among these 3 methods, or 54% of their mean size.", "The adsorption energy spans 0.780 eV among these 3 methods, or 26% of their mean size.", "They agree on the sign of each energy that more than one of them gives."], "rates_per_second": {"about": "At 25, 100, 250 and 400 °C, for crossing one copy of that saddle from the site that its barrier counts from, by transition-state theory with no tunnelling or recrossing. Every method takes r²SCAN+rVV10's prefactors, which treat the adatom alone, on a held slab, as a quantum harmonic oscillator. The prefactors haven't been checked against measurements, and an error of 0.1 eV in a barrier changes a rate 49-fold at 25 °C and 5.6-fold at 400 °C.", "hopping, in the easiest direction": {"prefactor": "1.8e12, 1.8e12, 1.8e12, 1.8e12 (from vibrations of 2.3, 2.4 and 5.1 THz at the site, and 3.0 and 5.1 THz across the saddle)", "note": "The barrier is under 3 kT from 100 °C in r²SCAN+rVV10, and from 250 °C in RPBE, and from 400 °C in PBEsol. The motion is then no longer by separate hops, and the rate is only a scale.", "r²SCAN+rVV10": "4.7e10, 9.8e10, 2.3e11, 3.6e11", "PBEsol": "3.8e9, 1.3e10, 5.4e10, 1.2e11", "RPBE": "2.8e10, 6.6e10, 1.7e11, 2.9e11", "fastest_over_slowest": "13, 7.5, 4.2, 3.1"}}, "routes_in_r²SCAN+rVV10": {"barrier for hopping, in the easiest direction": "Routes of this height span the whole plane. On the corrected potential one of them has 2 moves, of 1.6 and 1.6 Å, and advances by (-1.4, -2.4) Å."}, "sites_and_saddles_in_r²SCAN+rVV10": {"lowest site": {"place": "an hcp hollow (above an atom of the second layer)", "nearest_neighbours_A": "3 Re at 2.65", "height_over_the_clean_slab's_outermost_atom_A": 2.12, "most_displaced_atom_of_the_slab": "Re, by 0.05 Å", "adatom's_Bader_charge_e": 0.51, "adatom's_Hirshfeld_moment_muB": 4.18, "cell's_moment_muB": 4.44, "change_in_the_work_function_eV": -0.7, "atoms_around_the_adatom_A": "Cr 0.00 0.00 0.00; Re 1.41 -0.81 -2.09; Re -1.41 -0.81 -2.09; Re 0.00 1.64 -2.09; Re 0.00 -3.16 -2.11; Re 2.74 1.59 -2.11; Re -2.75 1.59 -2.11; Re 0.00 0.01 -4.17"}, "saddle of the hop": {"energy_over_the_lowest_site_eV": 0.094, "place": "a bridge", "nearest_neighbours_A": "2 Re at 2.58", "height_over_the_clean_slab's_outermost_atom_A": 2.16, "most_displaced_atom_of_the_slab": "Re, by 0.06 Å", "adatom's_Bader_charge_e": 0.52, "adatom's_Hirshfeld_moment_muB": 4.24, "cell's_moment_muB": 4.44, "change_in_the_work_function_eV": -0.7, "adatom's_rough_share_of_the_motion_along_the_path": 0.99, "atoms_around_the_adatom_A": "Cr 0.00 0.00 0.00; Re -0.79 1.20 -2.14; Re 0.65 -1.28 -2.14; Re 1.98 1.15 -2.11; Re -2.12 -1.22 -2.12; Re 0.62 3.53 -2.16; Re 3.37 -1.23 -2.16"}, "other site 1": {"energy_over_the_lowest_site_eV": 0.035, "place": "an fcc hollow (above no atom of the second layer)", "nearest_neighbours_A": "3 Re at 2.66", "height_over_the_clean_slab's_outermost_atom_A": 2.14, "most_displaced_atom_of_the_slab": "Re, by 0.05 Å", "adatom's_Bader_charge_e": 0.52, "adatom's_Hirshfeld_moment_muB": 4.21, "cell's_moment_muB": 4.33, "change_in_the_work_function_eV": -0.68, "atoms_around_the_adatom_A": "Cr 0.00 0.00 0.00; Re 0.00 -1.63 -2.11; Re -1.41 0.81 -2.11; Re 1.41 0.81 -2.11; Re -2.74 -1.58 -2.13; Re 2.74 -1.58 -2.13; Re 0.00 3.17 -2.13"}}, "clean_surface": {"work_function_eV": {"r²SCAN+rVV10": 5.11, "PBEsol": 5.07, "RPBE": 4.8}, "top_layer's_d_band_centre_from_the_Fermi_level_eV": {"r²SCAN+rVV10": {"Re": -0.39}}}, "free_atom": {"moment_muB": {"r²SCAN+rVV10": 6.0, "PBEsol": 6.0, "RPBE": 6.0}}, "notes_on_the_results": {"doubts": ["The methods give the adatom unlike spins at its lowest site, with 4.2 μB in r²SCAN+rVV10, 3.1 μB in PBEsol and 3.9 μB in RPBE."]}, "run_times": ["r²SCAN+rVV10 relaxation of a bulk metal in the DFT code (2 atoms): 15 s on 8 vCPUs (AMD EPYC).", "r²SCAN+rVV10 relaxation of a clean slab (64 atoms): 492 s on 16 vCPUs (AMD EPYC).", "search for sites and paths on the learned potential PET-OMat-S v1.0.0 (65 atoms): 128 s on 8 vCPUs (AMD EPYC).", "r²SCAN+rVV10 single points that steer the search in the DFT code, 3 runs (65 atoms): 13 to 17 s each on one H100.", "search for sites and paths on the learned potential PET-OMat-S v1.0.0, corrected to the DFT points so far, 3 runs (65 atoms): 100 to 186 s each on 8 vCPUs (AMD EPYC).", "r²SCAN+rVV10 points that settle a minimum, and its search for lower states, in the DFT code, 2 runs (65 atoms): 65 to 74 s each on one H100.", "r²SCAN+rVV10 points that settle a saddle, and its search for lower states, in the DFT code, 3 runs (65 atoms): 114 to 166 s each on one H100.", "r²SCAN+rVV10 single point of a clean slab, with the search for lower states, in the DFT code (64 atoms): 801 s on 16 vCPUs (Intel Xeon 6975P-C).", "r²SCAN+rVV10 states of a free atom in the DFT code (1 atoms): 31 s on 8 vCPUs (AMD EPYC).", "r²SCAN+rVV10 single points for the adatom's vibrations in the DFT code, 2 runs (65 atoms): 36 s each on one H100.", "PBEsol relaxation of a bulk metal in the DFT code (2 atoms): 9 s on 8 vCPUs (AMD EPYC).", "PBEsol relaxation of a clean slab, 2 runs (64 atoms): 19 to 189 s each on 16 vCPUs (AMD EPYC).", "PBEsol single point of a clean slab, with the search for lower states, in the DFT code (64 atoms): 184 s on 16 vCPUs (AMD EPYC).", "PBEsol states of a free atom in the DFT code (1 atoms): 10 s on 8 vCPUs (AMD EPYC).", "PBEsol points that settle a minimum, and its search for lower states, in the DFT code, 2 runs (65 atoms): 39 to 130 s each on one H100.", "PBEsol points that settle a saddle, and its search for lower states, in the DFT code (65 atoms): 44 s on one H100.", "RPBE relaxation of a bulk metal in the DFT code (2 atoms): 8 s on 8 vCPUs (AMD EPYC).", "RPBE relaxation of a clean slab, 2 runs (64 atoms): 14 to 177 s each on 16 vCPUs (AMD EPYC).", "RPBE single point of a clean slab, with the search for lower states, in the DFT code (64 atoms): 188 s on 16 vCPUs (AMD EPYC).", "RPBE states of a free atom in the DFT code (1 atoms): 10 s on 8 vCPUs (AMD EPYC).", "RPBE points that settle a minimum, and its search for lower states, in the DFT code, 2 runs (65 atoms): 68 to 71 s each on one H100.", "RPBE points that settle a saddle, and its search for lower states, in the DFT code (65 atoms): 53 s on one H100."]}